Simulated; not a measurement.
{"what": "the O 1s XPS line, atom by atom", "series": ["the O 1s line in this stack, by the atom's bonds and depth, with typical atoms of the commonest and the most unlike bondings"], "stack": "SiO₂ on Si(001) (model 2)", "model": "The clean cell has 257 atoms and is 12.2 × 12.2 Å in the plane. It repeats 18 Å of Si and 12 Å of amorphous SiO₂, with no vacuum. In the plane the Si has r²SCAN's lattice constant (a = 5.444 Å). The film is one small, fully bonded network of about 2.2 g/cm³, which stands in for the glass. The channel's atoms with one, two and three bonds to O number 5, 4 and 3 at interface 1, and 3, 4 and 5 at interface 2. The cell is one of 48 networks that were annealed by switching bonds under a model of springs, with six H atoms on chosen sorts of site. The learned potential PET-MAD relaxed the lowest, and r²SCAN chose among eight for a low energy, a clean gap, a small field in the channel and a usual density. The cell was aged until 47 anneals and pushes with PET-MAD proposed nothing that r²SCAN put 0.01 eV lower. r²SCAN then relaxed its atoms and its period. A real interface has many local structures, and this is only one.", "method": "XPS binding energies by ΔSCF in VASP 6.6.1, with plane waves to 420 eV and PAW potentials, in the screened hybrid HSE06, the meta-GGA r²SCAN and the GGA PBEsol, each self-consistent. A binding energy is the total energy with one core electron taken from one atom, less the ground state's, with the atoms held. The valence electrons relax about the hole. The hole is spherical and has no spin, and the other core electrons are frozen, so there are no multiplets, spin–orbit splittings, satellites or widths. The structures were relaxed beforehand in our DFT code's HSE06. The runs have the one k-point (¼, ¼, ¼). The electron leaves the cell, and the hole's periodic images are removed by this study's own solution of Komsa and Pasquarello's model, with the layers' calculated optical permittivities. That leaves a lone hole at its nearest interface, with the thick layer on each side going on for ever, and with any layer of under 8.5 Å between them as it is. No layer has free carriers. The PAW files are H, O and Si_GW. VASP's warning from BRMIX comes once, as a charged cell's run starts from neutral atoms' densities, and is harmless there. Where mixing didn't settle, a run went on by direct minimisation, and any error from FEXCP is that first try's.", "known_errors": "Against measurements, this study's HSE06 values (r²SCAN's at metals) were off on average by 0.32 eV (28.4%) in 55 shifts of atoms at interfaces or defects (with the right sign in 50 of the 51 of 0.3 eV or more), 0.33 eV (12.1%) in 16 shifts between layers (with the right sign in 16 of the 16 of 0.3 eV or more) and 0.42 eV (42% of a typical shift of 1 eV) in 38 lines counted from another element's or from a metal's Fermi level. Our marks are 25% with nine right signs in ten for each of the first two groups, and 0.5 eV for the third. By those, the first misses. Without GeO₂'s values, whose miss led us to change Ge's PAW file, the first group was 0.29 eV (26.6%) off, and the first misses. 49 more measured values have no calculated one. A measured peak's assignment to a bonding is itself often inferred, and some were measured on another shell, as Ga's and Ge's 3d. Of the shifts in the first two groups, O's 12 were 0.50 eV (32.1%) off. As a test of the frozen core, HSE06's shifts between gas molecules were set against all-electron ΔSCF in PySCF: O 1s was, on average over 15 shifts, 0.02 eV (1%) off. In r²SCAN, a cell of twice the area moved six shifts in three clean stacks by up to 0.04 eV (4% of a shift of 1 eV), and a 4 × 4 mesh of k-points by up to 0.01. A shift between two layers includes this model's interface dipole. Its error can only be judged from the band offsets, which have the functional's own error too. In our DFT code's HSE06 its barrier for holes from Si into amorphous SiO₂, as a mean over its interfaces, is 0.73 eV (16%) under the median of 4 laboratories' measurements.", "conventions": "A shift is positive where the binding energy is higher, and counts from a layer's mean line in the clean stack: O 1s from that of the amorphous SiO₂. A mean line is that of the layer's regular inner atoms, with their mean initial state and the mean screening of up to three of them. A shift's initial-state part is that of the core's Kohn–Sham level in the ground state, and its final-state part is the rest, which comes from how the hole is screened. Each binding energy is calculated as a difference from the same line in a gas, and put on an absolute scale by the measured O 1s at 539.9 eV in H₂O (as given in Huang, J. Chem. Theory Comput., 20, 7990, 2024). A shift uses no measured value. The valence edge of Si is its bulk's, at the layer's middle in the clean stack, in each functional's own bands, and a crystal's includes spin–orbit coupling. Its distance from this cell's last filled level is our DFT code's, with r²SCAN's for PBEsol. A measurement from the Fermi level is higher by that level's height over the edge. An IAO charge is an atom's charge in our DFT code's intrinsic atomic orbitals, in HSE06, without the hole. Atoms keep their numbers in the clean stack. A depth counts from the plane that divides two layers, which an interface's own atoms can lie on either side of. Both interfaces are Si(001) under SiO₂.", "mean_lines": [{"line": "O 1s", "layer": "amorphous SiO₂", "inner_atoms": 32, "of_which_a_hole_counts_in_the_mean": 3, "shift_eV": "the zero", "O 1s binding energy from the valence edge of Si, eV": {"HSE06": 532.24, "r²SCAN": 532.57, "PBEsol": 532.74}, "standard_deviation_of_their_initial_state_shifts_in_PBEsol_eV": 0.11, "slope_of_the_layer's_initial_state_shifts_along_z_in_PBEsol_eV_per_nm": 0.08, "part of the line that is screening by the other layers, in the continuum model, eV": -0.23}], "atoms_with_a_hole": [{"atom": "O256", "place": "2.0 Å into the Si from interface 1", "bonds_angstrom": {"Si120": 1.694, "Si115": 1.694}, "bond_angles_degrees": [139], "iao_charge": -0.87, "O 1s shift, eV": {"HSE06": -1.46, "r²SCAN": -1.48, "PBEsol": -1.48}, "parts_of_PBEsol's_shift_eV": {"initial_state": 0.27, "final_state": -1.75}}, {"atom": "O240", "place": "5.4 Å into the amorphous SiO₂ from interface 1", "bonds_angstrom": {"Si130": 1.616, "Si171": 1.62}, "bond_angles_degrees": [139], "iao_charge": -0.92, "O 1s shift, eV": {"HSE06": 0.08, "r²SCAN": 0.07, "PBEsol": 0.09}, "parts_of_PBEsol's_shift_eV": {"initial_state": 0.04, "final_state": 0.05}}, {"atom": "O204", "place": "5.1 Å into the amorphous SiO₂ from interface 2", "bonds_angstrom": {"Si176": 1.623, "Si167": 1.626}, "bond_angles_degrees": [149], "iao_charge": -0.93, "O 1s shift, eV": {"HSE06": 0.05, "r²SCAN": 0.05, "PBEsol": 0.04}, "parts_of_PBEsol's_shift_eV": {"initial_state": 0.12, "final_state": -0.08}}, {"atom": "O231", "place": "5.0 Å into the amorphous SiO₂ from interface 2", "bonds_angstrom": {"Si144": 1.614, "Si121": 1.617}, "bond_angles_degrees": [124], "iao_charge": -0.92, "O 1s shift, eV": {"HSE06": -0.04, "r²SCAN": -0.05, "PBEsol": -0.05}, "parts_of_PBEsol's_shift_eV": {"initial_state": -0.08, "final_state": 0.03}}, {"atom": "O142", "place": "3.3 Å into the amorphous SiO₂ from interface 2", "bonds_angstrom": {"H143": 0.961, "Si160": 1.612}, "bond_angles_degrees": [124], "iao_charge": -0.86, "O 1s shift, eV": {"HSE06": -0.13, "r²SCAN": -0.12, "PBEsol": -0.21}, "parts_of_PBEsol's_shift_eV": {"initial_state": -0.38, "final_state": 0.17}}, {"atom": "O193", "place": "2.0 Å into the amorphous SiO₂ from interface 2", "bonds_angstrom": {"Si172": 1.614, "Si174": 1.624}, "bond_angles_degrees": [144], "iao_charge": -0.92, "O 1s shift, eV": {"HSE06": 0.0, "r²SCAN": -0.01, "PBEsol": -0.02}, "parts_of_PBEsol's_shift_eV": {"initial_state": 0.13, "final_state": -0.15}}], "agreement_of_the_functionals_on_those_shifts": {"margin": 0.1, "all methods": {"on_each_atom's_sign": {"agree": 2, "disagree": 0, "too_close_to_tell": 4}, "on_each_pair's_order": {"agree": 9, "disagree": 0, "too_close_to_tell": 6}}, "r²SCAN against HSE06": {"on_each_atom's_sign": {"agree": 2, "disagree": 0, "too_close_to_tell": 4}, "on_each_pair's_order": {"agree": 9, "disagree": 0, "too_close_to_tell": 6}, "mean_difference": -0.00667, "mean_absolute_difference_as_percent_of_the_mean_size": 3.4, "mean_absolute_difference_in_changes_between_atoms_as_percent_of_their_mean_size": 2.2}, "PBEsol against HSE06": {"on_each_atom's_sign": {"agree": 2, "disagree": 0, "too_close_to_tell": 4}, "on_each_pair's_order": {"agree": 9, "disagree": 0, "too_close_to_tell": 6}, "mean_difference": -0.0217, "mean_absolute_difference_as_percent_of_the_mean_size": 8.5, "mean_absolute_difference_in_changes_between_atoms_as_percent_of_their_mean_size": 5.9}}, "PBEsol's initial-state shifts of all the O atoms, with no hole": [{"layer": "amorphous SiO₂", "bonded_to": "one H and one Si", "atoms": 1, "mean_eV": -0.38}, {"layer": "amorphous SiO₂", "bonded_to": "two Si", "atoms": 83, "mean_eV": 0.05, "range_eV": [-0.28, 0.45]}], "median minutes for one hole on 32 CPUs, with each functional starting from the last one's orbitals": {"PBEsol": 5.8, "r²SCAN": 6.4, "HSE06": 23.9}, "run_times": ["single points of the ground state in VASP, in PBEsol, then r²SCAN, then HSE06 (257 atoms): 2,164 s on 32 vCPUs (AMD EPYC).", "single points with a core hole in VASP, in PBEsol, then r²SCAN, then HSE06, 6 runs (257 atoms): 1,223 to 2,352 s each on 32 vCPUs (AMD EPYC)."]}